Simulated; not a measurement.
{"formula": "DyCuGe", "space_group": "P6_3mc", "property": "relaxed structure and ground state", "method": {"name": "LDA", "program": "our DFT code", "in_general": "The crystal is relaxed with density functional theory in our DFT code, a plane-wave PAW code, using LDA, the local density approximation, with spin. DFT starts from a learned potential's guess (PET-MAD or PET-OMat) where that lies near the starting structure, and from the starting structure too where the guess goes far. A few collinear magnetic orders are tried wherever a moment survives, and the relaxation keeps the starting symmetry unless such an order lowers it. All this is at 0 K, for perfectly ordered crystals, without zero-point energy, spin–orbit coupling, a Hubbard U or long-range dispersion forces.", "caveats": ["Holding 4f in the core can leave false steps in formation energy against La and Lu, which keep it in the valence. We haven't measured them in LDA. A frozen 4f shell overstates the lanthanides' contraction. In our r²SCAN tests against measured cells, insulators' volumes were typically 2% too large with Pr or Nd and 1 to 2% too small with Dy to Tm, against 0.5% too large with Y, La or Lu.", "Its PAW files were made for PBE, and in tests two programs' LDA formation energies typically differed by 0.01 eV per atom, and by 0.02 in oxides.", "Our PAW files hold the 4f electrons of Dy in the core, as those of a trivalent ion, so its 4f moments and levels are left out unless a method treats that shell by name."]}, "notes": ["Dy is calculated as trivalent, with its 4f electrons held in the core, so their moment and levels are left out. Its PAW file is pslibrary's, regenerated by Quantum ESPRESSO 7.5's atomic code with an added f projector that was set by agreement with VASP.", "Holding 4f in the core can leave false steps in formation energy against La and Lu, which keep it in the valence. We haven't measured them in LDA. A frozen 4f shell overstates the lanthanides' contraction. In our r²SCAN tests against measured cells, insulators' volumes were typically 2% too large with Pr or Nd and 1 to 2% too small with Dy to Tm, against 0.5% too large with Y, La or Lu."], "structure": {"cell": {"a": 4.166, "c": 6.985}, "sites": [["Dy", "2a", 0, 0, 0], ["Cu", "2b", "1/3", "2/3", 0.2111], ["Ge", "2b", "1/3", "2/3", 0.7754]], "relaxed_in": "LDA", "starting_structure": "a calculated one from the Materials Project", "before_relaxation": {"space_group": "P6_3mc", "cell": {"a": 4.232, "c": 7.203}, "sites": [["Dy", "2a", 0, 0, 0], ["Cu", "2b", "1/3", "2/3", 0.2139], ["Ge", "2b", "1/3", "2/3", 0.7758]]}}, "values": {"volume_Å3_per_atom": 17.5, "density_g_per_cm3": 9.45, "formation_energy_eV_per_atom": -0.748, "band_gap_eV": 0.0, "magnetic_order_without_4f_moments": "none"}, "notes_on_the_results": {"notes": ["Relaxed DyCuGe: space group P6_3mc, 6 atoms in the primitive cell, 17.50 Å³ per atom, 9.45 g/cm³", "Neighbours: Dy has 6 Cu (3 at 2.82 and 3 at 3.14 Å), 6 Ge (3 at 2.87 and 3 at 3.08 Å) and 2 Dy at 3.49 Å. Cu has 4 Ge (3 at 2.45 and 1 at 3.04 Å) and 6 Dy (3 at 2.82 and 3 at 3.14 Å). Ge has 4 Cu (3 at 2.45 and 1 at 3.04 Å) and 6 Dy (3 at 2.87 and 3 at 3.08 Å).", "Formation energy: −0.748 eV per atom, from hcp Dy (space group P6_3/mmc), fcc Cu (space group Fm-3m) and Ge (space group Fd-3m).", "Magnetism: no moments. No lower state came from starting with parallel spins. Dy's 4f moment is left out, since its 4f electrons are held in the core.", "Band gap (LDA): none, so it is a metal. Its electrons could fill whole bands, but these overlap the next by at least 1.01 eV. The density of states at the Fermi level, averaged over about 0.1 eV, is 0.14 per eV per atom."]}, "run_times": {"this_calculation": ["The learned potential PET-OMat, first guess at the structure, which DFT may not use (6 atoms): 9 s on 4 vCPUs (Intel Xeon).", "Our DFT code, LDA single point, 5 runs (6 atoms): from 7 s (405 k-points, light settings) to 23 s (405 k-points, spin-polarised, light settings) on 4 vCPUs (Intel Xeon), summing to 87 s.", "Our DFT code, LDA relaxation (6 atoms, 486 k-points, 8 steps): 98 s on 4 vCPUs (Intel Xeon).", "Our DFT code, LDA single point with band energies (6 atoms, 600 k-points, bands at 188 k-points): 42 s on 4 vCPUs (Intel Xeon).", "Together these used 16 vCPU-minutes."]}}